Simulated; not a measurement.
{"formula": "Ce4TiO4S4", "space_group": "C2/m", "property": "magnetic ordering temperature, exchange couplings and magnons", "method": {"name": "r²SCAN linear response, with a classical Monte Carlo", "program": "The DFT code and UppASD 6.0.2", "known_error": "Our tests had too few crystals with such spins to give its error, but a weak ferromagnet's temperature can be over ten times too high."}, "notes": ["These values belong to the calculated collinear order, which may well not be the real one, and another order would have others.", "The spins are turned slightly, with all the electrons free to relax, and the energy is mapped on E = −Σ J e·e over pairs of unit vectors, so a positive J favours parallel spins.", "The response is on a k-mesh of 375 points, with 142 empty bands and a smearing of 0.1 eV.", "The Curie–Weiss temperature is much rougher than an ordering temperature, and can have the wrong sign where couplings compete.", "An element's sites are numbered as they come in the structure.", "The remaining notes are on the crystal's structure and ground state.", "r²SCAN leaves the 4f electron of trivalent Ce at the Fermi level, which can make an insulator a metal. A partly filled 4f shell has several states in r²SCAN, and a calculation can end in one that is up to 0.1 eV per atom above the lowest.", "r²SCAN can give a metal moments that are too large, or that the real one lacks, and can choose the wrong order."], "caution": "Some of these results are doubtful; see the notes after them.", "structure": {"cell": {"a": 15.923, "b": 3.791, "c": 9.76, "beta": 118.95}, "sites": [["Ce", "4i", 0.2249, 0, 0.3168], ["Ce", "4i", 0.4818, 0, 0.6732], ["Ti", "2a", 0, 0, 0], ["O", "4i", 0.0463, 0, 0.2205], ["O", "4i", 0.318, 0, 0.5913], ["S", "4i", 0.1164, 0, 0.6246], ["S", "4i", 0.3847, 0, 0.9731]], "relaxed_in": "r²SCAN", "starting_structure": "a calculated one, made by putting other elements into a structure from the Materials Project or the Crystallography Open Database and relaxing it with the learned potential PET-OMat"}, "values": {"curie_temperature_K": null}, "ground_state": {"method": "r²SCAN", "program": "dft", "energy_above_hull_meV_per_atom": 32, "magnetic_order": "ferromagnetic", "kind_of_order_is_decided_in_this_method": false}, "notes_on_the_results": {"notes": ["Because of the f moments of Ce, none of the figures below is given as a value.", "An oxide or a halide without a gap is often a false metal, whose couplings can be far from the real crystal's.", "In this calculation it is a metal. Its spins are Ce1 0.84, Ce2 0.92 and Ti 0.48 μB, with what they induce around them. Spin–orbit coupling is left out, and the functional describes the f moments of Ce badly, so what follows may be far from the truth.", "The chief couplings in meV, each with the first atom's number of such neighbours: Ce1–Ti +10.4 (1 at 3.42 Å), −2.0 (2 at 5.10 Å); Ce2–Ti +0.8 (2 at 3.60 Å); Ce2–Ce2 +4.3 (1 at 3.70 Å), +0.5 (2 at 3.79 Å); Ce1–Ce1 +0.43 (2 at 3.78 Å), +0.7 (2 at 3.79 Å); Ti–Ti +5.4 (2 at 3.79 Å); Ce1–Ce2 +0.7 (2 at 3.84 Å). They are chosen by strength, number and nearness, and the strongest left out is Ce1–Ce1 −2.1 (1 at 6.83 Å).", "All of one atom's couplings add up to: Ce1 +8.32, Ce2 +10.8, Ti +27.6 meV. The model fades them out between 7 and 14 Å, and each sum is of the faded ones, though the chief couplings are given whole.", "Cooled in UppASD, the model ends in a spiral with a period of about 44 Å, 0.04 meV per spin below this order. That gain is 0.6% of the cooled state's energy. In that state the Ce1–Ti pairs at 5.10 Å that are parallel in this order have a mean cosine of +0.76, and the Ce1–Ti pairs at 8.32 Å that are parallel in this order have a mean cosine of +0.24.", "In a classical Monte Carlo (UppASD) the cooled state orders at 21 K, against 70 K in mean field. That state isn't the collinear order that was calculated. Moments this small change their size as they turn, which the model leaves out, so the temperatures may be wrong by a factor of two or more. The Curie–Weiss temperature is +40 K.", "The remaining notes are on the crystal's structure and ground state.", "The magnetic order is undecided, since the lowest states are too close to rank with confidence."]}, "run_times": {"this_property": ["r²SCAN single point (13 atoms, 60 k-points, spin-polarised, light settings): 10 min on 4 vCPUs (Intel Xeon).", "r²SCAN single point with exchange couplings (13 atoms, 375 k-points, spin-polarised): 41 min on 32 vCPUs (Intel Xeon).", "UppASD, classical Heisenberg Monte Carlo temperature scan with the model's ground state (5 spins and 539 couplings per cell, supercells of some thousands of spins): 53 s on 16 vCPUs (AMD EPYC).", "Together these used 23 vCPU-hours."]}}